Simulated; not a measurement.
{"formula": "MoC", "space_group": "P-6m2", "property": "lattice thermal conductivity", "of": {"temperature_K": 300}, "method": {"name": "the phonons' Boltzmann equation with three-phonon, four-phonon and isotope scattering but none by electrons, and wave-like tunnelling between branches, on forces from r²SCAN", "program": "The DFT code, phono3py 4.13 and FourPhonon 1.3, with our own scripts for the force constants", "known_error": "In our test on six metals, against the lattice's part in published calculations that have the electrons' scattering, three came within 15% and three were about 2 to 4 times too high, and four carbides and nitrides that we checked for their high values were 4 to 9 times too high."}, "notes": ["The conductivity is a mean over directions, for the perfect lattice as it is at 0 K, whether or not that survives to this temperature.", "The force constants were fitted to the forces in 86 randomly displaced supercells, without the long-range forces of Born charges, which need a gap.", "In r²SCAN the crystal has no gap, or one of under 0.1 eV. Heat that electrons carry, which is most of a good metal's, is left out, and so is their scattering of phonons. In our test, InAs, InSb and black phosphorus, whose calculated gaps are under 0.1 eV, came within 13% of their measured conductivities. Cu, TiC and θ-TaN came within 15% of the lattice's part in published calculations that have that scattering, but W was 4 times as high. Al was about 2 to 3.5 times as high as published even without it.", "The strongest bonds set the cubic forces' share, which says little of a loosely held atom.", "The carriers' medians are weighted by the heat that each mode carries, and that of the free path needn't be the product of the other two. These medians follow whichever modes still carry the heat, so more scattering can raise them.", "Branches are counted from the lowest at each wavevector.", "The phonons' mesh has 10,143 wavevectors, and a listed mode's share of the heat is that of all its equivalent wavevectors together. The modes nearest Γ also stand for the longer waves that the mesh misses, so their shares, and those of the lowest frequencies, depend on the mesh.", "The grains' walls are taken to scatter every phonon.", "The heat capacity and the diffusivity too are the vibrations' alone.", "The supercells' electrons are smeared by 0.2 eV, which weakens any anomaly that comes from the Fermi surface.", "Wavevectors q are in the reciprocal axes of the conventional cell."], "caution": "Some of these results are doubtful; see the notes after them.", "values": {"conductivity_W_per_m_K": 180, "conductivity_by_axis_W_per_m_K": {"a": 170, "b": 170, "c": 200}, "isotopically_pure_conductivity_W_per_m_K": 400, "conductivity_in_100_nm_grains_W_per_m_K": 54, "lattice_thermal_diffusivity_mm2_per_s": 65, "isochoric_heat_capacity_MJ_per_m3_K": 2.79, "heat_carriers": {"median_free_path_nm": 300, "median_speed_km_per_s": 4.9, "median_lifetime_ps": 56, "percent_of_heat_capacity_that_carries_half_the_heat": 3.0}, "frequency_below_which_heat_is_carried_cm-1": {"50%": 165, "90%": 243}, "percent_of_heat_by_frequency_cm-1": {"0 to 50": 5, "50 to 100": 14, "100 to 150": 23, "150 to 200": 32, "200 to 250": 18, "250 to 300": 5, "over 300": 4}, "percent_of_heat_by_branch": {"1": 35, "2": 33, "3": 30, "4": 1, "5": 1, "6": 0}, "modes_that_carry_the_most_heat": [{"branch": 3, "at": "q = (1/21, 0, 0)", "equivalent_wavevectors": 6, "frequency_cm-1": 55, "speed_km_per_s": 8.6, "lifetime_ps": 440, "percent_of_heat": 4.0}, {"branch": 2, "at": "q = (1/21, 0, 1/23)", "equivalent_wavevectors": 12, "frequency_cm-1": 48, "speed_km_per_s": 5.8, "lifetime_ps": 250, "percent_of_heat": 1.7}, {"branch": 1, "at": "q = (1/21, 0, 0)", "equivalent_wavevectors": 6, "frequency_cm-1": 31, "speed_km_per_s": 4.9, "lifetime_ps": 450, "percent_of_heat": 1.3}, {"branch": 3, "at": "q = (1/21, 0, 3/23)", "equivalent_wavevectors": 12, "frequency_cm-1": 159, "speed_km_per_s": 9.0, "lifetime_ps": 100, "percent_of_heat": 1.1}, {"branch": 3, "at": "q = (1/21, 0, 2/23)", "equivalent_wavevectors": 12, "frequency_cm-1": 114, "speed_km_per_s": 9.2, "lifetime_ps": 78, "percent_of_heat": 1.0}, {"branch": 2, "at": "q = (2/21, 1/21, 3/23)", "equivalent_wavevectors": 24, "frequency_cm-1": 130, "speed_km_per_s": 5.4, "lifetime_ps": 130, "percent_of_heat": 1.0}, {"branch": 1, "at": "q = (1/21, 0, 1/23)", "equivalent_wavevectors": 12, "frequency_cm-1": 41, "speed_km_per_s": 5.1, "lifetime_ps": 170, "percent_of_heat": 0.9}, {"branch": 3, "at": "q = (0, 0, 1/23)", "equivalent_wavevectors": 2, "frequency_cm-1": 52, "speed_km_per_s": 10, "lifetime_ps": 250, "percent_of_heat": 0.9}], "heat_capacity_weighted_anharmonic_linewidth_percent_of_frequency": 0.13, "cubic_forces_at_classical_thermal_displacements_percent_of_harmonic": 9, "four_phonon_percent_of_heat_carrying_phonons_scattering": 1, "tunnelling_percent_of_conductivity": 0}, "structure": {"cell": {"a": 2.911, "c": 2.817}, "sites": [["Mo", "1a", 0, 0, 0], ["C", "1d", "1/3", "2/3", 0.5]], "relaxed_in": "r²SCAN", "starting_structure": "a calculated one from the Materials Project"}, "ground_state": {"method": "r²SCAN", "program": "dft", "energy_above_hull_meV_per_atom": 0, "magnetic_order": "none"}, "notes_on_the_results": {"notes": ["Its phonons live so long that scattering by electrons, which is left out, may well dominate. So the conductivity may be several times too high, and fall too fast with temperature.", "The conductivity would be 1% higher without four-phonon scattering, and 3% lower in the relaxation-time approximation.", "Our own correction for the longest sound waves, which phono3py's mesh samples poorly, gives 5% of the conductivity.", "A separate calculation of its harmonic spectrum, by frozen waves, found no imaginary mode at its own wavevectors."]}, "run_times": {"this_property": ["Drawing of randomly displaced supercells: 1 s on 4 vCPUs (AMD EPYC).", "r²SCAN single point, 86 runs: from 6 s (18 atoms, 108 k-points) to 47 s (30 atoms, 144 k-points) on 16 vCPUs, summing to 24 min.", "r²SCAN single point, 4 runs (90 k-points): from 26 s (16 atoms) to 32 s (18 atoms) on 4 vCPUs (Intel Xeon), summing to 1.9 min.", "phono3py and FourPhonon, phonon Boltzmann transport with three-phonon scattering and randomly sampled four-phonon processes, after a fit of force constants to given forces (2 atoms, 10,143 three-phonon q-points): 10 min on 16 vCPUs (AMD EPYC).", "Together these used 9.4 vCPU-hours."]}}